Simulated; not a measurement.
{"formula": "MnCoNiSb", "space_group": "F-43m", "property": "orbital make-up of the electronic states", "method": {"name": "r²SCAN, with Löwdin's projections of the states", "program": "our DFT code", "known_error": "In our tests on 61 crystals, our DFT code and VASP agreed within 0.05 eV on a centre and 1 point on a share nine times in ten, but another choice of orbitals often changes a share by 10 to 60% of itself, and typically moves a centre by 0.1 eV, or by 0.3 for an early metal's d and 0.7 for a metal's p."}, "notes": ["Our DFT code projects the states on free atoms' orbitals, made orthogonal by Löwdin's method, and our own script averages over energy, so counts and shares are approximate.", "A shell's centre is the mean energy of the middle 80% of its filled states, over all its element's atoms, and its marks are the means around their 10% and 90% points. Its count includes its share of the bonds, so a formally empty shell has one too.", "Energies are from the Fermi level, and states are counted down to −12 eV, or −17 for Sb 5s and Sb 5p. A shell may have gaps between its marks, so its centre is a mean and needn't be a level. Weight in a distant band can pull a mark far out, and the centre too.", "Densities of states are of both spins, and are converged to about 5%, except beside narrow peaks and in dips. Those at the Fermi level are averaged over about 0.1 eV, so beside a steep edge they take in its tail.", "The rest of the states lies in shells that aren't named, such as most elements' outer s, or in no orbital, as between the atoms. Most metals' empty p shells aren't projected on, so their neighbours' counts and shares take in part of that weight.", "These states are calculated without spin–orbit coupling, which would split Sb 5p.", "The remaining notes are on the crystal's structure and ground state.", "r²SCAN puts the magnetic metals Cr, Fe and Co too low in energy beside many of their compounds, so one that has been made can seem unstable, most of all where that element is among its competing phases.", "r²SCAN can give a metal moments that are too large, or that the real one lacks, and can choose the wrong order."], "structure": {"cell": {"a": 6.058}, "sites": [["Mn", "4a", 0, 0, 0], ["Co", "4c", 0.25, 0.25, 0.25], ["Ni", "4d", 0.75, 0.75, 0.75], ["Sb", "4b", 0.5, 0.5, 0.5]], "relaxed_in": "r²SCAN", "starting_structure": "a calculated one from the Open Quantum Materials Database"}, "values": {"filled_shells": {"Mn 3d": {"electrons_per_atom": 5.7, "centre_eV": -3.22, "lower_mark_eV": -5.1, "upper_mark_eV": -1.6}, "Co 3d": {"electrons_per_atom": 7.9, "centre_eV": -2.83, "lower_mark_eV": -4.8, "upper_mark_eV": -1.6}, "Ni 3d": {"electrons_per_atom": 9.0, "centre_eV": -2.68, "lower_mark_eV": -4.4, "upper_mark_eV": -1.6}, "Sb 5s": {"electrons_per_atom": 1.6, "centre_eV": -11.4, "lower_mark_eV": -12.6, "upper_mark_eV": -5.8}, "Sb 5p": {"electrons_per_atom": 3.9, "centre_eV": -5.41, "lower_mark_eV": -7.5, "upper_mark_eV": -1.8}}, "states_at_the_fermi_level_per_eV_per_atom": 0.58, "mean_states_per_eV_per_atom_in_ranges_from_the_fermi_level": {"−1.5 to 0 eV": 0.36, "−0.3 to 0 eV": 0.48, "0 to 0.3 eV": 0.9, "0 to 1.5 eV": 0.57}, "shares_at_the_fermi_level_percent": {"Ni 3d": 32, "Co 3d": 29, "Mn 3d": 13, "Sb 5p": 11, "Sb 5s": 3, "the rest": 12}, "states_at_the_fermi_level_per_eV_per_atom_of_its_element": {"Mn 3d": 0.3, "Co 3d": 0.68, "Ni 3d": 0.74, "Sb 5s": 0.062, "Sb 5p": 0.25}}, "ground_state": {"method": "r²SCAN", "program": "our DFT code", "energy_above_hull_meV_per_atom": 171, "magnetic_order": "ferromagnetic"}, "notes_on_the_results": {"notes": ["Within 1.5 eV of the Fermi level the density of states, per eV and atom and averaged over about 0.1 eV, is highest (1.17) at +0.30 eV. It stays above half of that from +0.03 to +0.42 eV. Within 1.5 eV of the Fermi level it is lowest (0.091) at +0.70 eV."]}, "run_times": {"this_property": ["Our DFT code, r²SCAN single point with density of states (4 atoms, 10×10×10 k-mesh, 19×19×19 k-mesh for the density of states, spin-polarised): 84 s on 4 vCPUs (Intel Xeon)."]}}